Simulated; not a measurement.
{"formula": "Li2ZnFe(PO4)2", "space_group": "P2_1/m", "property": "altermagnetism and spin splitting", "method": {"name": "r²SCAN+U (U = 2.5 eV on Fe)", "program": "dft", "known_error": "Its classing of a given order agreed with a second analysis for all 137 antiferromagnets in our tests, so it is as sure as the calculated order and structure."}, "notes": ["The remaining notes are on the crystal's structure and ground state.", "In our tests on oxides, the gap in r²SCAN with a U missed measured ones by 0.5 eV on average, and was about as often too wide as too narrow.", "r²SCAN+U can choose the wrong magnetic order, or give one to a crystal that really has none."], "values": {"is_altermagnet": false, "largest_spin_moment_within_a_sphere_μB": 3.45}, "structure": {"cell": {"a": 4.692, "b": 5.971, "c": 10.207, "beta": 90.37}, "sites": [["Li", "2a", 0, 0, 0], ["Li", "2d", 0.5, 0, 0.5], ["Zn", "2e", 0.0259, 0.25, 0.7168], ["Fe", "2e", 0.4707, 0.25, 0.2204], ["P", "2e", 0.5839, 0.25, 0.9037], ["P", "2e", 0.9167, 0.25, 0.4079], ["O", "2e", 0.241, 0.25, 0.4073], ["O", "2e", 0.2587, 0.25, 0.8991], ["O", "2e", 0.7071, 0.25, 0.0438], ["O", "2e", 0.7917, 0.25, 0.5476], ["O", "4f", 0.2179, 0.5444, 0.6635], ["O", "4f", 0.2806, 0.5457, 0.1673]], "relaxed_in": "r²SCAN+U (U = 2.5 eV on Fe)", "starting_structure": "a calculated one from the Materials Project"}, "ground_state": {"method": "r²SCAN+U", "program": "dft", "energy_above_hull_meV_per_atom": 13, "magnetic_order": "antiferromagnetic"}, "notes_on_the_results": {"notes": ["In the calculated order, spins are opposed in all of the Fe–Fe pairs at 4.69 Å and in half at 5.41 Å. The real crystal's pattern can be another.", "It isn't an altermagnet, since a translation takes one spin's atoms to the other's, which makes the two spins' bands the same at every k-point. None of the orders that were searched is one."]}}